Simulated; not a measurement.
{"formula": "SrPd(SeO3)2", "space_group": "C2/c", "property": "relaxed structure and formation energy", "method": {"name": "r²SCAN", "program": "dft", "known_error": "On oxides and halides in our tests, it missed measured formation enthalpies by 0.07 eV per atom and volumes by 1% on average. Its competing phases and elements may have used any of our builds. Put on one zero, their energies agreed within 0.13 meV per atom in nine of ten, but about one magnetic run in fifty ended in another state."}, "notes": ["A learned potential took the relaxation's first steps, and DFT finished it. No distortion of lower symmetry was looked for, except any that an order of spins or orbitals brings, so the crystal may be unstable against one.", "The hull is built from a list of measured and predicted phases of these elements, in the same method. Most of those were relaxed by a learned potential and then loosely by DFT, which in a few left the potential's cell as it was.", "In our tests the cohesive energies of 22 transition metals missed by 0.4 eV per atom on average, and a compound carries its elements' errors in proportion.", "A label such as O1 counts that element's sites, in the structure's order.", "Our list of phases has no other structure of this formula, so none was compared.", "In our tests on compounds of Rh, Ir, Pd, Pt or Au with oxygen or a halogen, the gap in r²SCAN was typically 30 to 50% narrower than HSE06's, which may itself be too wide."], "structure": {"cell": {"a": 8.161, "b": 5.187, "c": 15.038, "beta": 91.53}, "sites": [["Sr", "4e", 0, 0.0587, 0.25], ["Pd", "4a", 0, 0, 0], ["Se", "8f", 0.1423, 0.4924, 0.0946], ["O", "8f", 0.0484, 0.2122, 0.6099], ["O", "8f", 0.0325, 0.2977, 0.4147], ["O", "8f", 0.2005, 0.4278, 0.1993]], "relaxed_in": "r²SCAN", "before_relaxation": {"source": "a guess, made by putting other elements into another crystal's structure, and relaxing or resizing it with learned potentials", "space_group": "C2/c", "cell": {"a": 8.117, "b": 5.207, "c": 15.152, "beta": 92.54}, "sites": [["Sr", "4e", 0, 0.0513, 0.25], ["Pd", "4a", 0, 0, 0], ["Se", "8f", 0.1357, 0.4915, 0.0974], ["O", "8f", 0.0322, 0.2194, 0.6088], ["O", "8f", 0.036, 0.2875, 0.413], ["O", "8f", 0.1926, 0.4365, 0.203]]}}, "values": {"formation_energy_eV_per_atom": -1.386, "energy_above_hull_meV_per_atom": 0, "cohesive_energy_eV_per_atom": 4.19, "band_gap_eV": 1.89, "gap_is_direct": false, "least_direct_gap_eV": 2.2, "density_g_per_cm3": 4.68, "volume_Å3_per_atom": 15.91, "magnetic_order": "none", "dimensions_of_bonding": 3, "is_polar": false, "nearest_neighbours_Å": {"Se–O": 1.67, "Pd–O": 2.02, "Sr–O": 2.57}, "neighbours": {"Sr": "8 O at 2.57 to 2.78 Å", "Pd": "4 O (2 at 2.02 and 2 at 2.03 Å) [PdO₄ square, angles 86 to 94°]", "Se": "3 O (1 at 1.67, 1 at 1.73 and 1 at 1.75 Å) [SeO₃ trigonal pyramid]", "O1": "1 Se at 1.73 Å, 1 Pd at 2.02 Å (Se–O–Pd 117°) and 1 Sr at 2.57 Å", "O2": "1 Se at 1.75 Å, 1 Pd at 2.03 Å (Se–O–Pd 112°) and 1 Sr at 2.78 Å", "O3": "1 Se at 1.67 Å and 2 Sr at 2.63 and 2.64 Å"}, "shortest_distances_of_other_pairs_Å": {"Sr–Pd": 3.77}, "lowest_mixture_of_other_formulas": [{"formula": "SrSe2O5", "space_group": "P-1", "share_of_atoms": 0.8, "formation_energy_eV_per_atom": -1.583, "structure_is_from": "the Materials Project"}, {"formula": "PdO", "space_group": "P4_2/mmc", "share_of_atoms": 0.2, "formation_energy_eV_per_atom": -0.586, "structure_is_from": "the Materials Project"}], "energy_above_that_mixture_meV_per_atom": -2}, "notes_on_the_results": {"notes": ["Through its 8 O, Sr shares edges with 2 Pd and 2 Se, and corners with 4 Sr and 4 Se. Through its 4 O, Pd shares edges with 2 Sr, and corners with 4 Se. Through its 3 O, Se shares an edge with 1 Sr, and corners with 2 Sr and 2 Pd.", "The formation energy is relative to fcc Sr (ferromagnetic in r²SCAN, unlike the real metal; the moments lower that metal by about 8 meV per Sr atom), fcc Pd (ferromagnetic in r²SCAN, unlike the real metal; the moments lower that metal by about 10 meV per Pd atom), trigonal Se and O₂ molecules.", "No moments survive from a start with parallel spins.", "The band gap is indirect, from Γ to the zone-boundary point k = (0.5, 0.5, −0.5). The least direct gap lies at a point near k = (0, 0.31, 0). Here k is in the reciprocal axes of the conventional cell."]}, "run_times": {"relaxation_and_ground_state": ["The learned potential PET-MAD, first guess at the structure, which DFT may not use (20 atoms): 15 s on 4 vCPUs (AMD EPYC).", "r²SCAN single point (20 atoms, 30 k-points, spin-polarised): 24 s on 4 vCPUs (AMD EPYC).", "r²SCAN single point (20 atoms, 128 k-points): 7 s on 16 vCPUs (AMD EPYC).", "r²SCAN relaxation (20 atoms, 30 k-points, 7 steps): 11 s on 16 vCPUs (AMD EPYC).", "r²SCAN single point with band energies, 2 runs (20 atoms, 30 k-points): 11 s (bands at 42 k-points) and 15 s (bands at 78 k-points) on 16 vCPUs (AMD EPYC).", "r²SCAN single point with band energies (20 atoms, 30 k-points, bands at 15 k-points): 16 s on 4 vCPUs (AMD EPYC).", "Together these used 15 vCPU-minutes."]}}